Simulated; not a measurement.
{"formula": "CuTaO3", "space_group": "C2/m", "property": "Seebeck coefficient against doping and temperature", "of": {"carriers": "holes"}, "method": {"name": "Boltzmann equation at a constant relaxation time, on HSE06's bands with spin–orbit coupling, as our own script fitted them to its levels and r²SCAN's", "program": "The DFT code and BoltzTraP2 26.3.1", "known_error": "In our only tests with gaps over 1 eV in r²SCAN, on three oxides and TiCoSb, whose gaps reach 2.2 eV, it fell short of all 14 measured coefficients, typically by a third."}, "notes": ["BoltzTraP2 interpolated the bands from 152 k-points that symmetry leaves distinct, and misses further points near the edges by about 1 meV.", "Each mass is that of one parabolic band with as many holes and the same conductivity or Seebeck coefficient.", "The values without an axis are for grains of all orientations side by side. In so low a symmetry the axes are the conductivity's principal ones, which are found anew at each doping and temperature.", "While one sign of carrier conducts, the coefficient depends on how the relaxation time changes with energy, and not on its length. The second set of values has scattering in proportion to the density of states, which in doped crystals missed measurements by more, nearly always falling short, and sometimes had the wrong sign.", "Doping only moves the Fermi level in the static crystal's bands, which is crude at 10²¹ per cm³. Phonon drag and polarons are left out, and whether the crystal can be so doped or so heated isn't calculated.", "The remaining notes are on the crystal's structure and ground state.", "r²SCAN binds monovalent Cu in oxides too weakly against divalent Cu and the metal, by about 0.1 eV for each Cu atom in our test against measurement. So it makes Cu₂O unstable against CuO and Cu, though the real one is stable.", "r²SCAN puts Cu's and Ag's filled d levels too high, so such a compound's gap is typically 0.8 to 1.5 eV too narrow, and can close."], "caution": "Some of these results are doubtful; see the notes after them.", "values": {"net_doping_per_cm3": [1e+18, 1e+19, 1e+20, 1e+21], "seebeck_coefficient_microvolt_per_K": {"300 K": [773, 574, 376, 172], "600 K": [810, 612, 413, 213], "900 K": [839, 641, 442, 244]}, "seebeck_coefficient_with_scattering_by_density_of_states_microvolt_per_K": {"300 K": [790, 592, 395, 212], "600 K": [864, 666, 468, 270], "900 K": [876, 678, 479, 278]}, "seebeck_coefficient_by_axis_microvolt_per_K": {"best conducting": {"300 K": [770, 572, 373, 170], "600 K": [810, 611, 413, 213], "900 K": [844, 646, 447, 250]}, "second": {"300 K": [785, 586, 387, 183], "600 K": [807, 609, 410, 207], "900 K": [823, 625, 426, 225]}, "third": {"300 K": [758, 560, 361, 160], "600 K": [819, 620, 422, 225], "900 K": [854, 656, 457, 259]}}, "conductivity_over_relaxation_time_1e18_per_ohm_m_s": {"300 K": [0.0013, 0.013, 0.13, 1.2], "600 K": [0.00085, 0.0085, 0.084, 0.78], "900 K": [0.00071, 0.0071, 0.071, 0.68]}, "conductivity_over_relaxation_time_by_axis_1e18_per_ohm_m_s": {"best conducting": {"300 K": [0.002, 0.02, 0.2, 1.8], "600 K": [0.0013, 0.013, 0.13, 1.2], "900 K": [0.0011, 0.011, 0.11, 1.0]}, "second": {"300 K": [0.0012, 0.012, 0.12, 1.1], "600 K": [0.00083, 0.0083, 0.083, 0.77], "900 K": [0.00067, 0.0067, 0.066, 0.63]}, "third": {"300 K": [0.00067, 0.0067, 0.065, 0.56], "600 K": [0.00042, 0.0042, 0.041, 0.38], "900 K": [0.00037, 0.0037, 0.037, 0.36]}}, "fermi_level_below_the_valence_band_top_eV": {"300 K": [-0.19, -0.13, -0.07, -0.01], "600 K": [-0.42, -0.3, -0.18, -0.05], "900 K": [-0.65, -0.47, -0.29, -0.11]}, "conductivity_mass_in_electron_masses": {"300 K": [22, 22, 22, 24], "600 K": [33, 33, 34, 36], "900 K": [40, 40, 40, 42]}, "seebeck_mass_in_electron_masses": {"300 K": [8.7, 8.7, 8.6, 7.5], "600 K": [5.8, 5.8, 5.8, 5.4], "900 K": [4.9, 4.9, 4.8, 4.6]}, "highest_power_factor_over_relaxation_time_1e10_W_per_m_K2_s": {"300 K": 3.5, "600 K": 3.5, "900 K": 4.0}, "doping_at_that_power_factor_per_cm3": {"300 K": 7e+20, "600 K": 1e+21, "900 K": 1e+21}, "seebeck_coefficient_at_that_power_factor_microvolt_per_K": {"300 K": 200, "600 K": 213, "900 K": 244}, "gap_of_these_bands_eV": 2.84}, "structure": {"cell": {"a": 9.523, "b": 8.534, "c": 6.762, "beta": 90.21}, "sites": [["Cu", "4g", 0, 0.1542, 0], ["Cu", "4i", 0.2187, 0, 0.2034], ["Ta", "4h", 0, 0.2005, 0.5], ["Ta", "4i", 0.252, 0, 0.7294], ["O", "4i", 0.1287, 0, 0.4431], ["O", "4i", 0.3185, 0, 0.9793], ["O", "8j", 0.0958, 0.1631, 0.7588], ["O", "8j", 0.1312, 0.3386, 0.3915]], "relaxed_in": "r²SCAN", "starting_structure": "a calculated one from the Materials Project"}, "ground_state": {"method": "r²SCAN", "program": "dft", "energy_above_hull_meV_per_atom": 42, "magnetic_order": "none"}, "notes_on_the_results": {"notes": ["The holes are so heavy that they may hop rather than move in bands, which the calculation assumes.", "The bands are r²SCAN's, corrected by a fit to HSE06's own levels at 38 k-points. Near the edges the fit misses a point that is left out of it by about 6 meV, on average.", "The bands have a gap of 2.84 eV, against a gap of 1.75 eV in r²SCAN with spin–orbit coupling.", "Within 0.3 eV of their top, the valence bands have maxima at Γ (one valley) and at the zone-boundary point k = (1, 0, −0.5) (one valley, 0.11 eV lower). Here k is in the reciprocal axes of the conventional cell. Valleys with a barrier of under 15 meV between them count as one.", "The highest power factor is sought among the dopings of 10¹⁷ to 10²¹ per cm³ that give the coefficient the carriers' own sign, and leave the Fermi level within 0.5 eV of the gap. At 600 and 900 K it is still rising at one of those limits.", "The remaining notes are on the crystal's structure and ground state.", "Learned potentials relaxed some other structures of this formula and put them higher, and DFT didn't calculate them, so one may still be lower."]}, "run_times": {"this_property": ["r²SCAN+SOC single point with band energies, 6 runs (20 atoms, 36 k-points): from 24 s (bands at 8 k-points) to 40 s (bands at 52 k-points) on 16 vCPUs, summing to 3.4 min.", "Gaussian-process model of a hybrid's correction to the bands, 3 runs: 1 to 3 s each on 4 vCPUs (AMD EPYC), summing to 6 s.", "HSE06+SOC single point with band energies, 4 runs (20 atoms, 18 k-points, light settings): from 52 s (bands at 9 k-points) to 77 s (bands at 6 k-points) on 32 vCPUs (AMD EPYC), summing to 4.4 min.", "BoltzTraP2, band interpolation and Boltzmann transport (20 atoms, 11 bands, 152 irreducible k-points): 5 s on 4 vCPUs (AMD EPYC).", "BoltzTraP2, band interpolation and search for valleys (20 atoms, 11 bands, 152 irreducible k-points): 3 s on 4 vCPUs (AMD EPYC).", "Together these used 3.3 vCPU-hours."]}}